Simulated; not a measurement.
{"material": "I4/mcm W₅Si₃(101) on P6₃/mmc Os(0001)", "family": "joints between two conductors", "design": {"substrate": "Os", "film": "W5Si3", "fit": 1}, "method": "One abrupt interface between two stoichiometric slabs in vacuum, at 0 K, with the film strained to the substrate. Indices are on the axes of each space group's standard setting. Each crystal was relaxed beforehand in r²SCAN+rVV10 in VASP. The learned potential PET-MAD ranked its faces and endings, and with D3 chose the arrangement, and but for magnetic metals and some other magnets set the film's thinning and inner displacements and each slab's far face, which DFT holds as they are. r²SCAN+rVV10 in our DFT code (PAW, 480 eV, dipole correction) relaxed up to 6 Å on each side of the interface, and the same atoms of each slab alone, for up to three pairs of endings. The values are those of the pair with the highest work of separation less the cost of its two cuts, which is the potential's less what the bare slabs gain in DFT.", "check_against_measurements": {"summary": "The works were compared with published values for 30 pairs. The 6 pairs of solid elements, whose values rest on estimated surface energies, were 0.27 J/m² off (root mean square), but the 24 of a metal on a carbide, nitride or boride, mostly measured as liquid drops and then raised by 28% (the median by which the solid metals' calculated surface energies exceed their liquids' measured surface tensions), were 1.3 J/m² too high on average, and their differences hardly beat predicting none (1.15 against 1.26 J/m²). The work functions of 41 faces, nearly all of elements, were 0.31 eV off, and 0.11 eV too low on average. Works between other compounds, and the distance, are unchecked. About a fifth of the library was added after this comparison: most of its magnets, ordered alloys and semimetals, every crystal of over 24 atoms, and those with Pr, Nd or a noble gas.", "properties": {"work of separation": {"bar": "missed, with an error in a change of 1.18 J/m², against a bar of 0.45 and 1.44 for predicting no change", "least_change_taken_as_resolved": "1.45 J/m²"}, "contact potential": {"bar": "missed, with an error in a change of 0.41 eV, against a bar of 0.30 and 0.82 for predicting no change", "least_change_taken_as_resolved": "0.45 eV"}}}, "warnings": ["Nothing tests how far the two crystals would react in time, or whether this interface could be grown. Other faces, endings or oxygen contents can give very different values."], "substrate": {"formula": "Os", "space_group": "P6_3/mmc", "lattice_lengths_A": [2.728, 2.728, 4.315], "face": "(0001)", "cells_in_the_ending": 1, "outer_planes_before_relaxing": "Os, Os at 2.2 Å", "bare_work_function_eV": 5.46}, "film": {"formula": "W5Si3", "space_group": "I4/mcm", "lattice_lengths_A": [9.595, 9.595, 4.925], "face": "(101)", "cells_in_the_ending": 1, "outer_planes_before_relaxing": "W, WSi at 0.5 Å, W₂Si at 0.8 Å, Si at 1.1 Å", "on_the_relaxed_bare_face": "each element's outermost atom lies at a depth of 0.0 Å for W and 0.0 Å for Si", "note": "The lattice lengths are the unstrained crystal's, and the bare levels the strained film's.", "bare_work_function_eV": 4.79}, "fit": "1 cell of W₅Si₃(101) on 8 of Os(0001), with [11-1] along [5-4-10], in 51.6 Å² and 96 atoms; the film is strained by +1.2% and −1.5% in the plane and +0.3% along its normal", "values": {"work_of_separation_J_per_m2": 5.41, "shortest_distance_across_A": 2.46, "contact_potential_eV": -0.67}, "standard_errors": {}, "definitions": {"work_of_separation_J_per_m2": "The energy to part the interface into two relaxed slabs, with the film still strained.", "shortest_distance_across_A": "The shortest distance between an atom of the substrate and one of the film.", "contact_potential_eV": "The film's work function less the substrate's, on the bare faces that join."}, "search": ["the learned potential PET-MAD, with D3's dispersion, relaxed 48 placings of 3 pairs of endings, and has a work of separation of 5.55 J/m² for this one", "Os ends, before relaxing and in one cell of its face, in Os, Os at 2.2 Å", "W₅Si₃ ends, before relaxing and in one cell of its face, in W, WSi at 0.5 Å, W₂Si at 0.8 Å, Si at 1.1 Å"], "other_endings": ["in the same DFT with W₅Si₃ ending in WSi, W₂Si at 0.4 Å, Si at 0.7 Å, W at 1.1 Å, which ranks 0.42 J/m² behind: contact potential −0.79 eV and work of separation 5.27 J/m², with a bare work function of 4.67 eV for W₅Si₃ and Si–Os nearest across (its joined cell's furthest atom, of Si, moved 0.31 Å)", "in the same DFT with W₅Si₃ ending in W, W at 0.7 Å, WSi at 1.2 Å, W₂Si at 1.5 Å, which ranks 0.94 J/m² behind: contact potential −1.02 eV and work of separation 4.77 J/m², with a bare work function of 4.44 eV for W₅Si₃ and W–Os nearest across (its joined cell's furthest atom, of W, moved 0.59 Å)"], "bonding": "shortest distance across 2.46 Å (Si–Os, the film's atom first); contacts within 1.17 times their covalent radii and 0.7 Å of both atoms' shortest: Si–Os 17.4 per nm² at 2.46–2.88 Å, W–Os 25.2 per nm² at 2.59–3.27 Å", "structure": {"cell_A": [[-1.364, 7.089, 0.0], [-6.821, -2.363, 0.0], [0.0, 0.0, 38.4]], "symbols": "Os Os Os Os Os Os Os Os Os Os Os Os Os Os Os Os Os Os Os Os Os Os Os Os Os Os Os Os Os Os Os Os Os Os Os Os Os Os Os Os Os Os Os Os Os Os Os Os W Si W W Si W Si W W Si W W Si W Si W W Si W W Si W Si W W Si W W Si W Si W W Si W W Si W Si W W Si W W Si W Si W", "substrate_atoms": 48, "positions_from_the_learned_potential_A": [[-5.45, 1.58, 7.06], [-4.09, 0.79, 9.15], [-5.46, 1.58, 11.33], [-4.1, 0.79, 13.49], [-5.46, 1.56, 15.66], [-4.07, 0.8, 17.79], [-6.82, 3.94, 7.06], [-5.45, 3.15, 9.15], [-6.82, 3.94, 11.33], [-5.46, 3.15, 13.49], [-6.84, 3.93, 15.63], [-5.48, 3.14, 17.75], [-2.72, 1.58, 7.06], [-1.36, 0.79, 9.15], [-2.73, 1.58, 11.33], [-1.36, 0.79, 13.48], [-2.72, 1.57, 15.63], [-1.38, 0.76, 17.8], [-4.09, 3.94, 7.06], [-2.73, 3.15, 9.15], [-4.09, 3.94, 11.33], [-2.72, 3.15, 13.49], [-4.1, 3.96, 15.64], [-2.74, 3.15, 17.77], [-4.09, -0.79, 7.06], [-4.09, 5.51, 9.15], [-4.09, -0.79, 11.33], [-4.09, 5.51, 13.48], [-4.09, -0.79, 15.65], [-4.08, 5.55, 17.83], [-6.82, -0.79, 7.06], [-5.45, -1.57, 9.15], [-6.82, -0.79, 11.33], [-5.46, -1.57, 13.49], [-6.83, -0.78, 15.68], [-5.46, -1.62, 17.78], [-1.36, 3.94, 7.06], [-6.82, 0.79, 9.15], [-1.36, 3.94, 11.33], [-6.82, 0.79, 13.48], [-1.35, 3.95, 15.68], [-6.81, 0.79, 17.8], [-2.72, 6.3, 7.06], [-1.36, 5.51, 9.15], [-2.73, 6.3, 11.33], [-1.36, 5.51, 13.48], [-2.73, 6.3, 15.62], [-1.38, 5.54, 17.82], [-1.89, -0.28, 31.34], [-6.05, 2.98, 31.17], [-3.63, 2.17, 30.87], [-1.68, 4.71, 31.0], [-4.42, -0.26, 31.2], [-6.17, -2.07, 30.59], [-1.11, 2.11, 30.85], [-4.5, 4.75, 30.18], [-6.07, 0.91, 29.58], [-2.51, 6.04, 28.98], [-2.99, 0.6, 28.9], [-2.1, 3.51, 28.83], [-4.83, -1.17, 28.72], [-6.84, 3.36, 28.58], [-4.51, 2.56, 28.39], [-0.46, 1.17, 27.97], [-4.32, 4.89, 27.35], [-7.11, 1.14, 26.97], [-4.77, 0.34, 26.69], [-2.67, 2.54, 26.59], [-6.77, 4.91, 26.56], [-1.81, 5.45, 26.46], [-2.31, -0.0, 26.22], [-5.55, 2.78, 25.82], [-0.38, 1.31, 25.15], [-3.62, 4.09, 24.74], [-4.14, -1.35, 24.52], [-3.26, 1.55, 24.38], [-7.33, 3.9, 24.38], [-1.13, 3.76, 24.31], [-5.64, 0.6, 23.98], [-2.95, 6.27, 23.63], [-5.48, 2.92, 22.89], [-1.46, 1.44, 22.54], [-5.92, -1.67, 22.34], [-3.87, 0.59, 22.12], [-1.1, 5.28, 22.2], [-2.87, 3.51, 22.21], [-4.75, 5.2, 22.08], [-6.76, 0.76, 21.42], [-2.83, 6.31, 20.59], [-5.09, 1.69, 19.86], [-6.77, 3.72, 20.14], [-4.29, -0.75, 19.96], [-1.6, 4.12, 19.8], [-2.55, 1.7, 20.05], [-6.82, -1.21, 19.81], [-4.15, 3.99, 19.92]], "relaxed_positions_A": [[-5.45, 1.58, 7.06], [-4.09, 0.79, 9.15], [-5.46, 1.58, 11.33], [-4.1, 0.79, 13.5], [-5.46, 1.57, 15.65], [-4.08, 0.81, 17.78], [-6.82, 3.94, 7.06], [-5.45, 3.15, 9.15], [-6.82, 3.94, 11.33], [-5.46, 3.15, 13.5], [-6.82, 3.93, 15.61], [-5.49, 3.15, 17.74], [-2.72, 1.58, 7.06], [-1.36, 0.79, 9.15], [-2.73, 1.58, 11.33], [-1.36, 0.79, 13.49], [-2.72, 1.57, 15.61], [-1.4, 0.79, 17.75], [-4.09, 3.94, 7.06], [-2.73, 3.15, 9.15], [-4.09, 3.94, 11.33], [-2.73, 3.16, 13.51], [-4.11, 3.95, 15.63], [-2.73, 3.16, 17.74], [-4.09, -0.79, 7.06], [-4.09, 5.51, 9.15], [-4.09, -0.79, 11.33], [-4.1, 5.51, 13.49], [-4.09, -0.79, 15.63], [-4.1, 5.55, 17.8], [-6.82, -0.79, 7.06], [-5.45, -1.57, 9.15], [-6.82, -0.79, 11.33], [-5.46, -1.57, 13.5], [-6.83, -0.78, 15.66], [-5.49, -1.61, 17.77], [-1.36, 3.94, 7.06], [-6.82, 0.79, 9.15], [-1.36, 3.94, 11.33], [-6.82, 0.79, 13.5], [-1.35, 3.95, 15.65], [-6.83, 0.79, 17.77], [-2.72, 6.3, 7.06], [-1.36, 5.51, 9.15], [-2.73, 6.3, 11.33], [-1.37, 5.51, 13.5], [-2.75, 6.31, 15.61], [-1.36, 5.54, 17.75], [-1.9, -0.3, 31.4], [-6.07, 2.97, 31.23], [-3.64, 2.16, 30.93], [-1.69, 4.7, 31.06], [-4.43, -0.27, 31.26], [-6.18, -2.09, 30.65], [-1.13, 2.09, 30.91], [-4.51, 4.74, 30.24], [-6.08, 0.9, 29.64], [-2.52, 6.02, 29.04], [-3.0, 0.59, 28.96], [-2.12, 3.49, 28.89], [-4.85, -1.18, 28.78], [-6.85, 3.34, 28.64], [-4.52, 2.55, 28.45], [-0.48, 1.16, 28.03], [-4.34, 4.88, 27.41], [-7.12, 1.13, 27.03], [-4.79, 0.33, 26.75], [-2.68, 2.53, 26.65], [-6.78, 4.9, 26.61], [-1.83, 5.44, 26.52], [-2.33, -0.01, 26.28], [-5.57, 2.76, 25.88], [-0.39, 1.3, 25.2], [-3.64, 4.08, 24.8], [-4.15, -1.35, 24.54], [-3.26, 1.53, 24.4], [-7.34, 3.89, 24.42], [-1.12, 3.75, 24.38], [-5.66, 0.58, 24.02], [-2.97, 6.26, 23.71], [-5.46, 2.92, 22.95], [-1.48, 1.42, 22.53], [-5.93, -1.67, 22.37], [-3.9, 0.61, 22.12], [-1.09, 5.27, 22.22], [-2.86, 3.51, 22.25], [-4.77, 5.2, 22.09], [-6.74, 0.77, 21.49], [-2.84, 6.32, 20.72], [-5.09, 1.74, 19.85], [-6.76, 3.72, 20.13], [-4.32, -0.73, 19.95], [-1.6, 4.15, 19.79], [-2.54, 1.71, 20.06], [-6.84, -1.22, 19.79], [-4.12, 4.05, 19.91]], "largest_force_eV_per_A": 0.008}, "run_times": ["structure search with the learned potential PET-MAD and D3 (96 atoms): 138 s on 16 vCPUs (AMD EPYC).", "r²SCAN+rVV10 relaxation of a slab in our DFT code, 7 runs (48 to 96 atoms): 47 to 195 s each on 16 vCPUs (AMD EPYC, Intel Xeon).", "r²SCAN+rVV10 single point of a slab in our DFT code, 3 runs (96 atoms): 167 to 246 s each on 60 vCPUs (AMD EPYC, Intel Xeon).", "r²SCAN+rVV10 single point of a slab in our DFT code, 4 runs (48 atoms): 63 to 121 s each on 16 vCPUs (Intel Xeon)."]}